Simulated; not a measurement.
{"formula": "CaCu2GeSe4", "space_group": "I-42m", "property": "spin–orbit splittings at the band edges", "method": {"name": "r²SCAN with spin–orbit coupling", "program": "dft", "known_error": "In our tests on 11 semiconductors with no atom heavier than tellurium, r²SCAN's split-off energies were typically 5% under the measured ones (in Carrier and Wei, arXiv:cond-mat/0403409), while its gaps are usually too narrow, and its spin splittings have had only one test against measurement (Sakano et al., arXiv:1205.3005)."}, "notes": ["The bands, and so the gap, were made self-consistent with spin–orbit coupling, with no atom moved.", "Coordinates of k are in the reciprocal axes of the conventional cell.", "The remaining notes are on the crystal's structure and ground state.", "r²SCAN puts Cu's and Ag's filled d levels too high, so such a compound's gap is typically 0.6 to 1.1 eV too narrow, and can close."], "caution": "Some of these results are doubtful; see the notes after them.", "values": {"r²SCAN_gap_without_the_coupling_eV": 0.98, "r²SCAN_gap_with_the_coupling_eV": 0.98, "valence_top_at": "zone-boundary point k = (0.5, 0.5, 0)", "conduction_bottom_at": "Γ", "valence_spin_splitting_meV": 0, "valence_spin_splitting_coefficient_α_eV_Å": 0.08, "conduction_spin_splitting_meV": 0, "conduction_spin_splitting_coefficient_α_eV_Å": "under 0.05"}, "structure": {"cell": {"a": 6.147, "c": 10.146}, "sites": [["Ca", "2a", 0, 0, 0], ["Cu", "4d", 0, 0.5, 0.25], ["Ge", "2b", 0, 0, 0.5], ["Se", "8i", 0.2169, 0.2169, 0.3574]], "relaxed_in": "r²SCAN", "starting_structure": "a calculated one from the Alexandria database"}, "ground_state": {"method": "r²SCAN", "program": "dft", "energy_above_hull_meV_per_atom": 85, "magnetic_order": "none"}, "notes_on_the_results": {"notes": ["r²SCAN's gap with the coupling, 0.98 eV, is well under HSE06's with spin–orbit coupling, 1.77, which can make the spin splittings many times too large.", "Without the coupling, neither edge is a threefold level that lies clear of the other bands, so no split-off energy is given.", "Spins at the valence edge: the band's two branches lie within 1 meV of each other. Near the zone-boundary point k = (0.5, 0.5, 0) they part by 2αk, with a linear coefficient α of 0.08 eV Å along [1 −1 0], 0.06 along [1 1 0], and next to nothing at right angles to both. The spins turn the opposite way to k as k goes round the point, in Dresselhaus's pattern. Their component along any one axis makes up at most 69% of their squared length, with each direction of k weighted by its splitting squared. The points that are equivalent to it, or nearly, have other axes, and over them all the share is 50%. Rashba's pattern makes up 4% of the spins' squared length, with the same weights.", "Spins at the conduction edge: the band's two branches lie within 1 meV of each other. Near Γ they have no splitting that is linear in k, or one with a coefficient under 0.05 eV Å. The fit gives about 0.023, which is too small to be resolved here."]}, "run_times": {"this_property": ["r²SCAN+SOC single point with band energies (8 atoms, 75 k-points, with a search for the band edges over many further k-points): 29 s on 16 vCPUs (AMD EPYC)."]}}